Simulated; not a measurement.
{"material": "amorphous Si₅₇K₃₀B₁₃ oxide", "nominal_atomic_percent": {"B": 5.23, "K": 12.07, "O": 59.76, "Si": 22.94}, "how_its_cells_were_made": "The learned potential PET-MAD-S 1.6 cooled 6 melts of about 102 atoms (starting temperature 4200 to 4400 K) at 120 K/ps, with its pressure corrected to DFT's, to 45% of their starting temperature, and then to 300 K in a few ps. VASP, in r²SCAN+rVV10 without spin, then relaxed each glass's atoms and volume at 0 K. Springs kept the hot anions from pairing. So fast a quench leaves more disorder than a real glass has, and the composition may really crystallise or unmix.", "caution": "Some of these results are doubtful; see the notes after them.", "cell": "Number 6 of 6. One cell's values scatter about the glass's.", "atoms_in_the_cell": {"B": 5, "K": 13, "O": 60, "Si": 23}, "structure": {"method": "A learned potential's quench, last relaxed in r²SCAN+rVV10 by our DFT code.", "cubic_cell_side_angstrom": 11.833, "positions_angstrom": {"B": [[2.52, 5.53, 4.81], [5.41, 2.59, 6.51], [2.53, 5.56, 7.32], [8.25, 1.82, 3.24], [3.08, 8.24, 1.19]], "K": [[1.46, 5.55, 10.69], [6.45, 5.75, 6.77], [4.55, 11.1, 7.48], [3.16, 0.78, 10.44], [4.37, 5.65, 1.71], [7.34, 2.11, 9.0], [6.25, 10.39, 11.67], [0.94, 3.99, 1.87], [1.19, 11.71, 1.8], [2.27, 2.11, 5.03], [9.86, 5.16, 8.96], [5.5, 2.55, 1.34], [9.82, 9.18, 2.75]], "O": [[7.97, 2.88, 2.37], [3.22, 3.72, 0.32], [9.82, 4.76, 1.94], [10.1, 3.24, 4.54], [7.33, 1.41, 4.12], [1.83, 9.81, 10.69], [9.62, 10.5, 5.63], [2.46, 4.13, 7.11], [9.7, 9.48, 8.5], [10.97, 7.08, 7.3], [7.56, 9.53, 4.4], [5.81, 11.39, 5.16], [3.26, 7.8, 9.77], [8.68, 4.39, 6.62], [6.58, 7.48, 11.73], [3.51, 8.13, 2.49], [5.07, 2.76, 5.17], [2.44, 6.19, 5.9], [5.91, 10.67, 2.63], [4.95, 9.02, 4.45], [7.38, 8.97, 9.85], [3.11, 1.54, 7.53], [3.78, 5.99, 7.9], [1.96, 7.52, 0.83], [9.47, 1.18, 3.15], [4.32, 10.31, 9.9], [4.17, 5.49, 10.55], [3.35, 10.72, 3.16], [4.99, 3.37, 7.55], [0.25, 1.9, 3.21], [3.09, 3.37, 9.51], [9.14, 7.91, 5.55], [9.05, 6.99, 0.89], [0.27, 8.03, 9.47], [10.95, 5.4, 11.47], [4.8, 1.06, 3.48], [7.23, 5.24, 1.49], [11.31, 10.62, 10.1], [8.17, 4.92, 4.03], [11.69, 8.03, 4.96], [10.46, 5.69, 5.07], [5.44, 3.04, 10.71], [4.23, 0.23, 0.99], [3.82, 8.91, 0.28], [0.67, 9.28, 2.43], [5.74, 7.0, 9.15], [8.98, 0.09, 9.46], [0.42, 10.57, 5.5], [11.01, 11.53, 7.67], [1.25, 8.65, 7.11], [1.4, 6.1, 8.09], [8.18, 7.2, 8.55], [6.2, 1.47, 6.57], [7.56, 9.38, 7.07], [10.92, 0.96, 5.39], [11.45, 6.84, 1.87], [7.85, 5.86, 10.63], [11.56, 8.7, 0.05], [2.38, 8.92, 4.82], [2.63, 4.93, 3.73]], "Si": [[4.21, 6.55, 9.34], [10.73, 1.84, 4.02], [9.31, 4.5, 5.2], [5.86, 1.24, 4.83], [7.65, 6.36, 0.34], [7.11, 7.27, 9.98], [6.09, 10.16, 4.17], [3.37, 3.04, 7.94], [10.94, 11.36, 6.09], [10.56, 7.14, 5.73], [4.07, 3.82, 10.79], [3.36, 9.25, 10.53], [3.49, 9.2, 3.71], [0.3, 9.3, 10.49], [10.37, 5.99, 0.96], [10.15, 11.01, 8.99], [4.55, 11.64, 2.46], [0.51, 8.13, 1.38], [0.57, 7.47, 7.99], [8.48, 9.38, 5.73], [8.25, 8.82, 8.47], [0.97, 9.05, 5.55], [8.33, 4.46, 2.48]]}}, "density": {"method": "The volume that VASP's r²SCAN+rVV10 gave after the learned potential's quench.", "known_error": "It was 4% from the measured density (root mean square) in 45 oxide glasses and dense films.", "g_per_cm3": 2.17}, "thermal_conductivity": {"method": "Calculated by the harmonic theory of Allen and Feldman, in r²SCAN+rVV10 without spin, by our plane-wave PAW DFT code. That relaxed the cell's atoms again at its volume, to 0.003 eV/Å, and found its force constants by perturbation theory, at 500 eV and Γ. They were interpolated to 4×4×4 wavevectors, with the long-ranged forces of the Born charges. A mode's diffusivity sums its couplings to the others by the heat flux, and we gave that sum's delta function a Gaussian's standard deviation of 1.3 meV, which is four spacings of the lower half of the modes. The modes have Bose–Einstein statistics, and the structure is frozen at every temperature. Anharmonicity, the long free paths of sound waves, any electrons' heat and a film's interfaces are left out.", "known_error": "It usually reads low, and it failed its check on films. For about 55 bulk oxide glasses at room temperature, it gave a median 0.8 of the measured value, and 0.65 to 1.1 for eight in ten. About a quarter of those were measured as diffusivities, which we multiplied by our own heat capacities. For 19 oxide and nitride films the median was 0.8 too, but that range was 0.5 to 1.6, and it predicted the changes between one laboratory's films no better than assuming none. In–Zn and In–Ga–Zn oxides read 0.45 to 0.75, and no oxide of Hf or Zr could be checked. Other temperatures are nearly unchecked, and the cold values can be much lower still, as Si₃N₄'s was at 100 K.", "at_300_k_w_per_m_k": 0.577, "along_x_y_and_z_at_300_k_w_per_m_k": [0.582, 0.554, 0.596], "by_temperature_w_per_m_k": {"100 K": 0.342, "150 K": 0.436, "200 K": 0.499, "250 K": 0.544, "300 K": 0.577, "400 K": 0.623, "500 K": 0.652, "600 K": 0.671}}, "dielectric_response": {"method": "Perturbation theory in r²SCAN+rVV10 by our DFT code, on a shifted 2×2×2 mesh, with the ions' part from the harmonic modes at Γ. One soft mode can dominate that part in a cell.", "known_error": "These weren't themselves checked against measurements. In 356 oxide cells both constants were a median 2% above those of a method in VASP, whose static constant erred by about 25% against measured oxides. That one was 1.6 to 1.8 times too high for five of nine films with much La or Zr, and only 0.4 to 0.6 of the four highest measured constants, those of Nb₂O₅, SrTa₂O₆, LaLuO₃ and a bismuth borate.", "electronic_dielectric_constant": 2.13, "static_dielectric_constant": 5.44, "mean_born_charges_e": {"B": 2.03, "K": 1.16, "O": -1.57, "Si": 2.99}}, "notes_on_the_results": {"caution": ["In this cell, as last relaxed in r²SCAN+rVV10 by our DFT code, boron has only two neighbours within 2 Å at 1 of 5 sites. The learned potential's fast quench often leaves such atoms, which a real glass needn't have. In r²SCAN+rVV10, cells with them typically have a harmonic mode at 1,800 to 2,100 cm⁻¹, which cells without them lack."]}, "run_times": ["r²SCAN+rVV10 relaxation, perturbation theory with a field and Allen–Feldman sums in our DFT code (101 atoms): 504 s on 16 vCPUs (AMD EPYC)."]}